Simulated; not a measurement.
{"formula": "MnNi9Cu2", "space_group": "P4/mmm", "property": "Bader charges", "method": {"name": "r²SCAN, with Bader's analysis of the density", "program": "our DFT code", "known_error": "In our tests on over 100 crystals, our DFT code's and VASP's mean charges of an element differed by 0.01 e in the median, and by about 0.3 e at most, in perchlorates, where our DFT code's match a calculation with all the electrons."}, "notes": ["Sites are numbered by element in the order of the structure's list, and are given only where an element's atoms differ by 0.05 e or more.", "A Bader charge is not an oxidation state: in a salt it's usually smaller, and in an alloy it also counts how the atoms share the space.", "Our own script averages the atoms' charges, and gives any maximum of the density on a bond between two like atoms of a non-metal or metalloid to those atoms.", "Electrons between the atoms, as in an electride, count as an atom's unless the density has a maximum there.", "The remaining notes are on the crystal's structure and ground state.", "r²SCAN can give a metal moments that are too large, or that the real one lacks, and can choose the wrong order."], "structure": {"cell": {"a": 3.514, "c": 10.547}, "sites": [["Mn", "1a", 0, 0, 0], ["Ni", "1c", 0.5, 0.5, 0], ["Ni", "2e", 0, 0.5, 0.5], ["Ni", "2h", 0.5, 0.5, 0.3345], ["Ni", "4i", 0, 0.5, 0.1698], ["Cu", "2g", 0, 0, 0.3357]], "relaxed_in": "r²SCAN", "starting_structure": "a calculated one from the Alexandria database"}, "values": {"mean_charges_e": {"Mn": 0.7, "Ni": -0.09, "Cu": 0.04}, "charges_of_unlike_sites_e": {"Ni1": -0.21, "Ni2": -0.02, "Ni3": -0.02, "Ni4": -0.12}, "mean_basin_volumes_Å3": {"Mn": 9.9, "Ni": 11.0, "Cu": 10.5}}, "ground_state": {"method": "r²SCAN", "program": "our DFT code", "energy_above_hull_meV_per_atom": 38, "magnetic_order": "ferromagnetic"}, "run_times": {"this_property": ["Our DFT code, r²SCAN single point with Bader charges (12 atoms, 726 k-points, spin-polarised): 26 s on 16 vCPUs (AMD EPYC)."]}}